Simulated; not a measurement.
{"formula": "Ti4Ni4Ge7", "space_group": "I4/mmm", "property": "plasma frequency and Fermi velocity", "method": {"name": "r²SCAN", "program": "The DFT code and BoltzTraP2 26.3.1", "known_error": "In our tests on 28 metals, its plasma frequencies missed the measured ones by 13% in the median and were mostly too high, most of all in the magnets Fe and FeSn, at 1.7 and 2.6 times the measured."}, "notes": ["BoltzTraP2 interpolated the bands from 2418 irreducible k-points. The sums over the Fermi surface are at 300 K, without spin–orbit coupling. The plasma frequency is Drude's, unscreened. All electrons are taken to have one mean free path λ, which isn't calculated. Correlations that make electrons heavier are left out."], "structure": {"cell": {"a": 12.853, "c": 5.073}, "sites": [["Ti", "8h", 0.365, 0.365, 0], ["Ti", "8i", 0.1889, 0, 0], ["Ni", "16k", 0.1492, 0.6492, 0.25], ["Ge", "4e", 0, 0, 0.2517], ["Ge", "8h", 0.2019, 0.2019, 0], ["Ge", "8i", 0.4039, 0, 0], ["Ge", "8j", 0.2189, 0.5, 0]], "relaxed_in": "r²SCAN", "starting_structure": "a calculated one from the Materials Project"}, "values": {"plasma_frequency_eV": 2.04, "rms_fermi_velocity_1e5_m_per_s": 1.96, "resistivity_times_mean_free_path_1e-16_ohm_m2": 26.2, "lowest_plasma_frequency_eV": 1.74, "highest_plasma_frequency_eV": 2.55, "resistivity_times_mean_free_path_along_best_axis_1e-16_ohm_m2": 19.6, "resistivity_times_mean_free_path_along_worst_axis_1e-16_ohm_m2": 31.7}, "ground_state": {"method": "r²SCAN", "program": "dft", "energy_above_hull_meV_per_atom": 83, "magnetic_order": "none"}, "notes_on_the_results": {"notes": ["The plasma frequency is 1.74 eV in the ab plane and 2.55 along c, with a root mean square of 2.04. On their own k-mesh, these sums have 0.58 states per eV and atom at the Fermi level.", "The resistivity times λ is 31.7 × 10⁻¹⁶ Ω m² in the ab plane and 19.6 along c, with a harmonic mean of 26.2."]}, "run_times": {"this_property": ["r²SCAN single point with band energies, 15 runs (30 atoms, 160 k-points): from 26 s (bands at 29 k-points) to 3.1 min (bands at 604 k-points) on 16 vCPUs (AMD EPYC), summing to 29 min.", "BoltzTraP2, band interpolation and Boltzmann transport, 6 runs (30 atoms): from 2 s (10 bands, 29 irreducible k-points) to 41 s (12 bands, 2,418 irreducible k-points) on 4 vCPUs (Intel Xeon), summing to 61 s.", "Together these used 7.9 vCPU-hours."]}}